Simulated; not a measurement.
{"subject": "Segregation of S in place of Al to the Σ5 (310)[001] symmetric tilt boundary of CuAl2 (θ phase)", "series": ["Guests in place of Al at the Σ5 (310)[001] symmetric tilt boundary of CuAl2 (θ phase), in which the guest changes", "S in place of Al at the grain boundaries of CuAl2 (θ phase), in which the boundary changes"], "method": "Plane-wave PAW r²SCAN, at a cutoff of 450 eV, with no spin–orbit coupling, zero-point energy or entropy. The periodic cell has 168 sites and one guest for every 0.91 nm² of the boundary, 9.6 Å from its images. Its size is fixed, and its second boundary, whose atoms are held, is 13.4 Å away. The learned potential PET-MAD proposed forms at the boundary from 66 starts. r²SCAN relaxed 7 of those forms, mostly the likeliest to be lowest. The perfect crystal, in a cell of 96 sites, was searched likewise. Throughout, the perfect crystal included, the guest replaces one Al atom. It may prefer another sort of site, which isn't compared here. A guest beside a vacancy wasn't tried, and a large one may lie lower there. Relaxations ran to 0.015 eV/Å, looser than the program's default, on 4 k-points with a Gaussian smearing of 0.25 eV. Each energy is a single point on 23 k-points, at a smearing of 0.15 eV, with a search for lower electronic states, extrapolated to no smearing. In those the program solves a few k-points and interpolates to the rest, which isn't its default, and the search's trials take a coarser mesh. The other cells' meshes are about as dense. The other methods are such single points on r²SCAN's lowest structures, scaled to their own volume of CuAl2: PBEsol (360 eV, lengths × 1.0011) and RPBE (360 eV, lengths × 1.0199). Neighbours are an element's atoms up to 1.25 times as far as its nearest. A Bader charge is left out where the program warned that the basins are ill-defined. A segregation energy is a form's energy less that of the guest's lowest form in the perfect crystal, so a negative one means that the boundary binds it. Whether the guest would dissolve or precipitate isn't tested.", "known_errors": "In our tests on 6 cases in conducting compounds, twice the area moved the lowest segregation energy by 0.03 eV on average (3% of the mean size, and at most 0.05 eV), and the change in the work of separation by 0.02 eV on average (2% of the mean size, and at most 0.03 eV). Harder searches on other potentials found a form over 0.05 eV lower, in the bulk or at the boundary, in 1 of 20 random cases, and on the faces in 1 of 20. The wider cells were of NiAl, RuAl and TiN, the searches were in those, ZrN and TaN, and neither had a silicide or an antisite.", "lab_check": "Too few measurements could be compared to pass or fail our segregation energies in conducting compounds. Against the only one, a loosely measured free energy in NiAl, r²SCAN bound the guest too strongly, by 438% of the measured size.", "clean_boundary": {"method": "r²SCAN", "crystal": "θ phase", "sigma": 5, "disorientation_deg": 36.87, "energy_J_m2": 0.273, "excess_volume_A": 0.07, "work_of_separation_J_m2": 2.49, "roomiest_hole_radius_A": 1.96, "roomiest_hole_radius_in_the_bulk_A": 1.85, "repeat_in_coincidence_cells": 1, "found_by": "A search of 829 trials on interatomic potentials, ranked by the learned PET-MAD, varied the grains' slide, the boundary's number of atoms and its repeat, at the crystal's composition. r²SCAN relaxed the lowest candidates, and this is the lowest of those that ended soundly, or the simplest that ties with it."}, "in_the_perfect_crystal": [{"form": "in place of Al", "r²SCAN": {"site_without_the_guest": {"neighbours": "4 Cu at a mean 2.56 Å and 11 Al at a mean 3.04 Å", "Voronoi_volume_A3": 15.6}, "guest_off_that_site_A": 1.13, "guest_to_neighbours_A": {"Al": [2.36, 2.37, 2.41, 2.77], "Cu": [2.52, 2.52]}, "guest_Voronoi_volume_A3": 16.2, "largest_move_of_the_host_A": 0.28, "guest_Bader_charge_e": -1.6}}], "at_the_boundary": [{"form": "in place of Al, on the plane (the roomiest site)", "such_places_per_nm2": 2.2, "r²SCAN": {"site_without_the_guest": {"neighbours": "7 Al at a mean 2.88 Å and 4 Cu at a mean 2.83 Å", "Voronoi_volume_A3": 17.2}, "guest_off_that_site_A": 0.75, "guest_to_neighbours_A": {"Al": [2.37, 2.37, 2.5, 2.51, 2.82, 2.83]}, "guest_Voronoi_volume_A3": 16.5, "largest_move_of_the_host_A": 0.58, "guest_Bader_charge_e": -1.78, "segregation_energy_eV": -1.02}}, {"form": "in place of Al, on the plane", "such_places_per_nm2": 2.2, "r²SCAN": {"site_without_the_guest": {"neighbours": "2 Cu at a mean 2.54 Å and 11 Al at a mean 2.90 Å", "Voronoi_volume_A3": 15.5}, "guest_off_that_site_A": 1.22, "guest_to_neighbours_A": {"Al": [2.24, 2.51, 2.51, 2.59, 2.59]}, "guest_Voronoi_volume_A3": 17.3, "largest_move_of_the_host_A": 0.95, "segregation_energy_eV": -0.85}}, {"form": "in place of Al, 2.5 Å from the plane", "such_places_per_nm2": 4.39, "r²SCAN": {"site_without_the_guest": {"neighbours": "4 Cu at a mean 2.56 Å and 10 Al at a mean 3.02 Å", "Voronoi_volume_A3": 15.7}, "guest_off_that_site_A": 1.21, "guest_to_neighbours_A": {"Al": [2.33, 2.36, 2.36, 2.9], "Cu": [2.49, 2.65]}, "guest_Voronoi_volume_A3": 16.5, "largest_move_of_the_host_A": 0.33, "segregation_energy_eV": -0.19}}, {"form": "in place of Al, 3.2 Å from the plane", "such_places_per_nm2": 4.39, "r²SCAN": {"site_without_the_guest": {"neighbours": "4 Cu at a mean 2.53 Å and 10 Al at a mean 3.03 Å", "Voronoi_volume_A3": 15.6}, "guest_off_that_site_A": 1.19, "guest_to_neighbours_A": {"Al": [2.35, 2.36, 2.39, 2.8], "Cu": [2.39, 2.55]}, "guest_Voronoi_volume_A3": 16.1, "largest_move_of_the_host_A": 0.29, "segregation_energy_eV": -0.14}}, {"form": "off its site, 1.3 Å from the plane, with one Al site left empty 1.6 Å away", "such_places_per_nm2": 4.39, "r²SCAN": {"site_without_the_guest": {"neighbours": "4 Cu at a mean 2.53 Å and 9 Al at a mean 2.99 Å", "Voronoi_volume_A3": 15.4}, "guest_off_that_site_A": 1.64, "guest_to_neighbours_A": {"Al": [2.34, 2.35, 2.45, 2.64, 2.79], "Cu": [2.39]}, "guest_Voronoi_volume_A3": 16.5, "largest_move_of_the_host_A": 0.77, "segregation_energy_eV": -0.06}}, {"form": "in place of Al, 2.2 Å from the plane", "such_places_per_nm2": 4.39, "r²SCAN": {"site_without_the_guest": {"neighbours": "4 Cu at a mean 2.53 Å and 11 Al at a mean 3.10 Å", "Voronoi_volume_A3": 16.0}, "guest_off_that_site_A": 1.17, "guest_to_neighbours_A": {"Al": [2.34, 2.36, 2.38], "Cu": [2.46, 2.53]}, "guest_Voronoi_volume_A3": 16.3, "largest_move_of_the_host_A": 0.28, "guest_Bader_charge_e": -1.58, "segregation_energy_eV": 0.02}}, {"form": "off its site, 1.0 Å from the plane, with one Al site (the tightest) left empty 2.5 Å away", "such_places_per_nm2": 2.2, "r²SCAN": {"site_without_the_guest": {"neighbours": "4 Cu at a mean 2.38 Å and 9 Al at a mean 2.93 Å", "Voronoi_volume_A3": 13.7}, "guest_off_that_site_A": 2.51, "guest_to_neighbours_A": {"Al": [2.27, 2.33, 2.39, 2.39], "Cu": [2.44]}, "guest_Voronoi_volume_A3": 15.5, "largest_move_of_the_host_A": 1.09, "segregation_energy_eV": 0.26}}], "lowest_form": {"segregation_energy_eV": {"r²SCAN": -1.02, "PBEsol": -1.05, "RPBE": -0.96}, "agreement": "The methods agree on the sign. In r²SCAN, PBEsol and RPBE the boundary binds the guest. They span 0.09 eV, or 9% of the largest."}, "cohesion": {"method": "The cell is parted at a cut whose work is within 3% of the least that was found for the clean boundary, by 13 Å of vacuum, with a dipole correction, and relaxed. The change in the work of separation is the guest's energy on the faces less that in its lowest form at the boundary (Rice and Wang's measure), so a positive one strengthens it and a negative one embrittles it. This is ideal brittle parting, with no plasticity, and it matters only as far as the guest gathers there. r²SCAN relaxed 6 of the potential's forms on the faces.", "lab_check": "Too few measurements could be compared to pass or fail our changes to cohesion in conducting compounds. r²SCAN had the right sign for 0 of 2 guests that mechanical tests find to strengthen NiAl's boundaries, or for 2 of 2 with the guest left where the cut finds it. No other compound was checked.", "with_the_guest_in_its_lowest_form_on_or_just_under_either_face": {"form": "1.1 Å beyond the outermost plane of a face that ends in Al and Cu, with one Al site left empty 3.2 Å away", "r²SCAN": {"site_without_the_guest": {"neighbours": "2 Cu at a mean 2.58 Å and 4 Al at a mean 2.70 Å"}, "guest_off_that_site_A": 3.2, "guest_to_neighbours_A": {"Al": [2.31, 2.35, 2.43]}, "largest_move_of_the_host_A": 0.28, "guest_Bader_charge_e": -1.61, "change_in_work_function_eV": 0.09, "segregation_energy_eV": -2.32}, "change_in_work_of_separation_eV_per_guest": {"r²SCAN": -1.3, "PBEsol": -1.11, "RPBE": -1.29}, "at_this_coverage": {"r²SCAN": {"J_m2": -0.23, "percent_of_the_clean_work": -9.2}}, "agreement": "The methods agree on the sign. In r²SCAN, PBEsol and RPBE it lowers the work of separation of the boundary. They span 0.19 eV, or 15% of the largest."}, "with_the_guest_left_where_that_cut_finds_it": {"form": "1.5 Å beyond the outermost plane of a face that ends in Al and Cu, with one Al site left empty on the other face", "r²SCAN": {"site_without_the_guest": {"neighbours": "2 Cu at a mean 2.57 Å and 8 Al at a mean 2.93 Å"}, "guest_to_neighbours_A": {"Al": [2.22, 2.26]}, "largest_move_of_the_host_A": 0.4, "guest_Bader_charge_e": -1.49, "change_in_work_function_eV": 0.41, "segregation_energy_eV": -1.68}, "change_in_work_of_separation_eV_per_guest": {"r²SCAN": -0.66, "PBEsol": -0.4, "RPBE": -0.67}, "at_this_coverage": {"r²SCAN": {"J_m2": -0.12, "percent_of_the_clean_work": -4.7}}, "agreement": "The methods agree on the sign. In r²SCAN, PBEsol and RPBE it lowers the work of this parting, which isn't the easiest. They span 0.27 eV, or 40% of the largest."}}, "structure": {"about": "The lowest form at the boundary, relaxed in r²SCAN, in Å, from the guest outwards. The boundary is normal to z.", "cell": [[9.599, 0.0, 0.0], [-2.4, 9.489, 0.0], [0.0, 0.0, 26.702]], "atoms": "S 0.00 0.00 0.00; Al -0.01 -1.78 1.56; Al -0.01 -1.78 -1.57; Al 1.99 1.51 0.00; Al -2.01 1.50 0.00; Al 2.53 -1.24 0.00; Al -2.55 -1.23 0.00; Al 2.43 0.18 2.35; Al 2.43 0.18 -2.36; Al -2.45 0.18 2.35; Al -2.44 0.18 -2.36; Cu 1.17 2.45 2.05; Cu 1.18 2.45 -2.06; Cu -1.20 2.45 2.06; Cu -1.20 2.45 -2.06; Cu -1.22 -3.41 0.00; Cu 1.20 -3.44 0.00; Al -0.02 3.67 -0.01; Al -0.02 0.84 3.61; Al -0.01 0.84 -3.62; Cu 1.18 -1.43 3.78; Cu -1.21 -1.44 3.78; Cu 1.19 -1.43 -3.79; Cu -1.20 -1.44 -3.79; Al 2.39 -3.07 2.25; Al 2.40 -3.07 -2.25; Al -2.42 -3.10 2.25; Al -2.42 -3.11 -2.26; Cu 3.59 2.34 1.84; Cu 3.60 2.34 -1.85; Cu -3.61 2.34 -1.85; Cu -3.62 2.34 1.84; Al -4.81 0.79 0.00; Cu -3.62 -3.46 -0.01; Cu 3.59 -3.49 0.00; Al 4.79 -1.71 1.55; Al 4.79 -1.71 -1.56; Al -0.02 4.05 3.55; Al -0.01 4.05 -3.56; Al 2.41 4.56 1.65; Al 2.42 4.56 -1.66; Al -2.43 4.56 -1.64; Al -2.43 4.56 1.64; Cu 3.60 -1.44 3.83; Cu 3.61 -1.44 -3.84; Cu -3.62 -1.44 3.82; Cu -3.61 -1.45 -3.83; Al -0.01 -3.68 4.07; Al -0.01 -3.68 -4.08; Al 2.41 2.65 4.20; Al -2.43 2.64 4.20; Al 2.41 2.65 -4.21; Al -2.43 2.64 -4.21; Al 2.39 0.21 5.38; Al -2.40 0.20 5.38; Al -2.39 0.20 -5.39; Al 2.40 0.21 -5.39; Al -4.81 0.84 -3.58; Al -4.81 0.84 3.57; Al -4.80 3.76 -0.01; Al 0.00 -1.14 6.04; Al 0.00 -1.14 -6.05; Al 0.00 2.05 6.00; Al 0.00 2.05 -6.01; Al 2.38 -2.95 5.46; Al 2.39 -2.95 -5.47; Al -2.40 -2.96 5.47; Al -2.39 -2.96 -5.48; Al -4.81 3.95 3.47; Al -4.81 3.96 -3.47; Cu -1.21 4.30 5.75; Al 4.79 -3.67 4.08; Cu 1.19 4.31 5.75; Cu -1.21 4.30 -5.76; Al 4.79 -3.67 -4.09; Cu 1.20 4.31 -5.76; Cu 1.20 0.48 7.61; Cu -1.19 0.48 7.61; Cu -1.19 0.48 -7.63; Cu 1.21 0.48 -7.62; Al 4.80 -1.16 6.07; Al 4.80 -1.16 -6.08; Al -4.80 2.05 5.96; Al -4.80 2.05 -5.97; Cu 3.59 4.30 5.71; Cu -3.61 4.30 5.72; Cu 3.60 4.30 -5.72; Cu -3.61 4.30 -5.72; Al 0.00 -3.55 7.29; Al 0.00 -3.55 -7.30; Al 2.40 2.72 7.34; Al -2.41 2.72 7.34; Al -2.40 2.72 -7.35; Al 2.41 2.72 -7.35; Al -2.39 -1.76 7.88; Cu -3.60 0.48 7.60; Al 2.41 -1.76 7.88; Al -2.39 -1.76 -7.89; Cu 3.61 0.49 7.61; Al 2.41 -1.76 -7.89; Cu -3.59 0.48 -7.62; Cu 3.61 0.49 -7.62; Al 0.00 4.59 7.98; Al 0.00 4.59 -7.99; Al 0.01 -1.04 9.27; Al 0.01 -1.04 -9.28; Al 0.01 2.14 9.13; Al 0.01 2.14 -9.14; Al 4.81 -3.56 7.30; Al 4.81 -3.56 -7.31; Al -2.39 0.77 9.82; Al 2.41 0.77 9.82; Al -2.39 0.76 -9.84; Al 2.41 0.76 -9.83; Cu -1.18 -3.28 9.55; Cu 1.21 -3.27 9.56; Cu -1.18 -3.28 -9.57; Cu 1.21 -3.27 -9.57; Al -4.80 4.58 7.96; Al -4.80 4.58 -7.97; Al 4.81 -1.04 9.26; Al 4.82 -1.04 -9.28; Al -4.78 2.15 9.13; Al -4.78 2.15 -9.14; Cu -3.59 -3.28 9.56; Cu 3.62 -3.28 9.56; Cu -3.59 -3.28 -9.57; Cu 3.62 -3.28 -9.57; Al -2.39 3.95 9.73; Al 2.42 3.95 9.73; Al -2.39 3.95 -9.74; Al 2.42 3.95 -9.74; Al -2.38 -1.62 11.10; Al 2.42 -1.62 11.10; Al -2.38 -1.62 -11.11; Al 2.42 -1.62 -11.11; Cu -1.21 2.39 11.36; Cu 1.24 2.39 11.36; Cu -1.21 2.39 -11.37; Cu 1.24 2.39 -11.37; Al 0.02 0.20 11.70; Al 0.02 0.20 -11.72; Al 0.01 4.60 11.07; Al 0.01 4.60 -11.08; Cu -3.56 2.39 11.36; Cu 3.59 2.39 11.36; Cu -3.56 2.39 -11.37; Cu 3.59 2.39 -11.37; Al 0.01 -3.04 11.83; Al 0.01 -3.04 -11.84; Al -4.78 0.20 11.70; Al -4.78 0.20 -11.72; Al -4.79 4.60 11.07; Al -4.78 4.60 -11.08; Al 4.82 -3.04 11.83; Al 4.82 -3.04 -11.84; Cu -1.19 -1.30 13.34; Cu 1.22 -1.30 13.34; Al -2.39 1.04 13.34; Al 2.42 1.04 13.34; Al 0.02 2.88 13.34; Cu -3.58 -1.30 13.34; Cu 3.61 -1.30 13.34; Al -2.38 -3.54 13.34; Al 2.42 -3.54 13.34; Al -2.39 4.03 13.34; Al 2.42 4.03 13.34; Al -4.78 2.88 13.34"}, "run_times": ["relaxations with the learned potential PET-MAD, which propose the guest's sites, 3 runs (96 to 168 atoms): 59 to 525 s each on 16 vCPUs (AMD EPYC, Intel Xeon).", "r²SCAN relaxation, 25 runs (96 to 168 atoms): 84 to 1,701 s each on 8 vCPUs (AMD EPYC, Intel Xeon).", "r²SCAN single point, with a search for lower electronic states, in the DFT code, 2 runs (96 atoms): 326 to 375 s each on 8 vCPUs (AMD EPYC).", "PBEsol stresses of the perfect crystal, for its lattice, in the DFT code (6 atoms): 51 s on 16 vCPUs (AMD EPYC).", "PBEsol single point, with a search for lower electronic states, in the DFT code, 2 runs (96 atoms): 145 to 158 s each on 8 vCPUs (AMD EPYC, Intel Xeon).", "RPBE stresses of the perfect crystal, for its lattice, in the DFT code (6 atoms): 49 s on 16 vCPUs (AMD EPYC).", "RPBE single point, with a search for lower electronic states, in the DFT code, 2 runs (96 atoms): 138 to 387 s each on 8 vCPUs (AMD EPYC, Intel Xeon).", "r²SCAN single point, with a search for lower electronic states, in the DFT code, 10 runs (168 atoms): 443 to 1,286 s each on 16 vCPUs (AMD EPYC, Intel Xeon).", "PBEsol single point, with a search for lower electronic states, in the DFT code, 4 runs (168 atoms): 178 to 584 s each on 16 vCPUs (AMD EPYC, AMD EPYC 9R45).", "RPBE single point, with a search for lower electronic states, in the DFT code, 4 runs (168 atoms): 336 to 449 s each on 16 vCPUs (AMD EPYC, Intel Xeon, Intel Xeon 6975P-C).", "r²SCAN relaxation, 4 runs (168 atoms): 11 to 16 s each on one H100.", "r²SCAN single point, with a search for lower electronic states, in the DFT code (168 atoms): 41 s on one H100.", "PBEsol single point, with a search for lower electronic states, in the DFT code (168 atoms): 24 s on one H100.", "RPBE single point, with a search for lower electronic states, in the DFT code (168 atoms): 24 s on one H100."]}